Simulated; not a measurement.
{"material": "Nb on H-terminated diamond(110)", "family": "contacts to diamond", "design": {"semiconductor": "diamond", "face": "(110)", "contact": "Nb", "termination": "H"}, "name": "Nb on H-terminated diamond(110)", "semiconductor": "diamond", "semiconductor_face": "(110)", "contact": "Nb", "contact_structure": "bcc", "contact_space_group": "Im-3m", "spin": "none, so any magnetic order is left out", "terminating_element": "H", "segregated_element": null, "method": "Periodic cells of alternating semiconductor and contact, each with two interfaces and its own orientation of the contact, which takes the strain. The learned potential PET-MAD chose each cell's endings and arrangement. Our DFT code then relaxed all but the semiconductor's middle in r²SCAN (PAW, 480 eV). A barrier joins r²SCAN's Fermi level to the bulk's HSE06 band edges through the electrostatic potential in that middle, with spin–orbit coupling in the valence edge. It and the interface energy are means of the cell's two interfaces. The interface energy is against the bulk semiconductor and the strained contact, whose strain energy is the learned potential's, at the chemical potentials given, which are in the middle of any range that is left free, and against the pure element for any added atoms. That with no reservoir has each cell at the potentials that favour it least, of those that the two crystals allow. A relaxation has settled once its forces are under 0.12 eV/Å and the next step promises under 0.03 eV, or once they are under 0.35 eV/Å and two steps have gained under 0.03 eV.", "check_against_measurements": {"summary": "This method failed its comparison with measurements on such contacts. Against published hole barriers of 38 contacts on bare or terminated diamond, it was 0.62 eV off (root mean square), and 0.31 eV too high on average. The difference between two contacts or terminations was 0.66 eV off, which ties with the 0.67 eV of predicting none. Compounds and interface energies are unchecked. That comparison came before terminated faces were made to keep their order, and a rerun of most of those cases was no better. The calculated gap is 5.30 eV, against a measured 5.47 (as quoted by Baumann and Nemanich, Journal of Applied Physics 83, 2072, 1998). So these values are this method's, and aren't known to be a real contact's.", "properties": {}}, "notes": ["every interface is clean and at 0 K; the search lets the outer 3 to 4 Å of each crystal mix, which for a reactive metal can take up most or all of the contact, as that may be only 11 Å thick", "the search is short and can miss the lowest arrangement, and the barriers have no image lowering or band bending", "the k-mesh is shifted to leave out the zone's centre, so states at a band's very edge aren't sampled; a negative barrier means that the Fermi level lies in the band, and its size is rough", "VASP supplied the band edges' small steps from the k-mesh to the true extrema, and the spin–orbit shift", "each face has one terminating atom for each of its outer atoms, and the search favoured arrangements that keep that layer on it under the contact"], "caution": "Some of these results are doubtful; see the notes after them.", "electron_barrier_eV": 4.69, "hole_barrier_eV": 0.6, "hse06_band_gap_eV": 5.3, "interface_energy_J_per_m2": 1.38, "interface_energy_with_no_reservoir_J_per_m2": 1.38, "values_are": "means over the cells", "cells_without_a_result": 0, "barrier_standard_error_eV": 0.17, "barrier_standard_error_is": "from these cells' scatter", "chemical_potentials_against_the_elements_eV": {"C": 0.0, "Nb": 0.0}, "cells": [{"contact_face": "(110)", "contact_strains_percent": [3.8, -4.0], "area_angstrom2": 53.8, "formula": "C192H24Nb42", "electron_barrier_eV": 4.84, "hole_barrier_eV": 0.46, "interface_energy_J_per_m2": 1.3, "k_mesh": [4, 4, 1], "largest_force_eV_per_angstrom": 0.108, "relaxation_settled": true, "thickest_mixed_layer_angstrom": 0.0, "contact_atoms": 42, "contact_atoms_over_3.6_angstrom_from_the_semiconductors": 42, "structure_from_the_learned_potential": {"lattice_angstrom": [[0.0, 7.121, 0.0], [-7.553, -3.561, 0.0], [-1.358, 0.322, 40.142]], "species": ["Nb", "Nb", "Nb", "Nb", "Nb", "Nb", "Nb", "Nb", "Nb", "Nb", "Nb", "Nb", "Nb", "Nb", "H", "H", "H", "H", "H", "H", "H", "H", "H", "H", "H", "H", "C", "C", "C", "C", "C", "C", "C", "C", "C", "C", "C", "C", "C", "C", "C", "C", "C", "C", "C", "C", "C", "C", "C", "C", "C", "C", "C", "C", "C", "C", "C", "C", "C", "C", "C", "C", "C", "C", "C", "C", "C", "C", "C", "C", "C", "C", "C", "C", "C", "C", "C", "C", "C", "C", "C", "C", "C", "C", "C", "C", "C", "C", "C", "C", "C", "C", "C", "C", "C", "C", "C", "C", "C", "C", "C", "C", "C", "C", "C", "C", "C", "C", "C", "C", "C", "C", "C", "C", "C", "C", "C", "C", "C", "C", "C", "C", "C", "C", "C", "C", "C", "C", "C", "C", "C", "C", "C", "C", "C", "C", "C", "C", "C", "C", "C", "C", "C", "C", "C", "C", "C", "C", "C", "C", "C", "C", "C", "C", "C", "C", "C", "C", "C", "C", "C", "C", "C", "C", "C", "C", "C", "C", "C", "C", "C", "C", "C", "C", "C", "C", "C", "C", "C", "C", "C", "C", "C", "C", "C", "C", "C", "C", "C", "C", "C", "C", "C", "C", "C", "C", "C", "C", "C", "C", "C", "C", "C", "C", "C", "C", "C", "C", "C", "C", "C", "C", "C", "C", "C", "C", "C", "C", "H", "H", "H", "H", "H", "H", "H", "H", "H", "H", "H", "H", "Nb", "Nb", "Nb", "Nb", "Nb", "Nb", "Nb", "Nb", "Nb", "Nb", "Nb", "Nb", "Nb", "Nb", "Nb", "Nb", "Nb", "Nb", "Nb", "Nb", "Nb", "Nb", "Nb", "Nb", "Nb", "Nb", "Nb", "Nb"], "cartesian_positions_angstrom": [[-3.308, 3.27, -16.167], [-2.229, 0.726, -16.167], [-6.545, 3.779, -16.166], [-5.466, 1.234, -16.167], [-4.387, -1.308, -16.167], [-1.15, 5.304, -16.166], [-0.071, 2.761, -16.166], [-4.929, 3.522, -13.931], [-0.612, 0.471, -13.93], [-3.847, 0.979, -13.932], [-7.086, 1.485, -13.927], [-1.689, 3.016, -13.927], [-2.77, 5.555, -13.926], [-6.006, -1.055, -13.924], [-7.554, 3.248, -10.332], [-3.773, 4.768, -10.324], [-2.516, -0.318, -10.329], [-1.252, 1.197, -10.325], [-5.034, -0.313, -10.32], [-6.296, -2.356, -10.329], [-3.773, 1.206, -10.326], [-5.036, 3.248, -10.326], [-6.301, 1.204, -10.328], [-7.551, -0.313, -10.328], [-2.507, 3.247, -10.326], [-1.253, 4.759, -10.328], [-7.554, 2.655, -9.414], [-2.515, -0.91, -9.41], [-3.775, -1.76, -9.406], [-6.298, 1.798, -9.411], [-6.296, -1.762, -9.411], [-5.037, 2.651, -9.41], [-1.255, 1.796, -9.41], [-5.037, -0.912, -9.406], [-3.773, 1.801, -9.409], [-7.553, -0.907, -9.411], [-2.512, 2.651, -9.409], [-1.256, 5.356, -9.412], [-3.774, 4.448, -8.18], [-5.034, 3.564, -8.181], [-6.293, -2.674, -8.183], [-7.552, 3.564, -8.184], [-2.518, 0.003, -8.181], [-6.292, 0.886, -8.181], [-2.517, 3.562, -8.182], [-3.776, 0.888, -8.18], [-5.033, 0.002, -8.18], [-7.55, 0.002, -8.182], [-1.259, 0.885, -8.182], [-1.257, 4.446, -8.182], [-3.775, -1.78, -6.922], [-5.036, 2.67, -6.922], [-6.294, -1.782, -6.923], [-1.257, 1.778, -6.923], [-6.294, 1.778, -6.922], [-7.552, 2.672, -6.924], [-2.515, 2.67, -6.923], [-1.257, 5.339, -6.924], [-2.516, -0.889, -6.922], [-3.776, 1.78, -6.921], [-5.036, -0.891, -6.922], [-7.552, -0.889, -6.922], [-3.777, 4.451, -5.663], [-6.294, -2.672, -5.665], [-5.035, 3.56, -5.664], [-1.258, 0.889, -5.663], [-6.293, 0.888, -5.664], [-7.552, -0.0, -5.664], [-5.034, -0.0, -5.664], [-1.257, 4.451, -5.665], [-2.518, 0.001, -5.664], [-7.552, -3.56, -5.664], [-3.776, 0.89, -5.663], [-2.517, 3.561, -5.664], [-2.517, 2.669, -4.406], [-1.258, 1.781, -4.406], [-5.035, 2.669, -4.406], [-5.035, -0.891, -4.406], [-6.294, 1.781, -4.406], [-7.553, -0.892, -4.407], [-6.294, -1.779, -4.407], [-3.777, -1.779, -4.405], [-7.553, 2.669, -4.407], [-2.517, -0.893, -4.407], [-1.258, 5.341, -4.406], [-3.776, 1.782, -4.406], [0.0, 0.0, -3.147], [-1.259, 4.451, -3.147], [0.0, 3.561, -3.147], [-1.259, 0.89, -3.147], [-5.036, 3.561, -3.147], [-6.294, 0.89, -3.147], [-5.036, 0.0, -3.147], [-6.294, -2.67, -3.147], [-2.518, 3.561, -3.147], [-3.777, 0.89, -3.147], [-2.518, 0.0, -3.147], [-3.777, 4.451, -3.147], [-6.294, -1.78, -1.888], [0.0, 6.231, -1.888], [-6.294, 1.78, -1.888], [0.0, 2.67, -1.888], [-3.777, -1.78, -1.888], [-5.036, 2.67, -1.888], [-3.777, 1.78, -1.888], [-5.036, -0.89, -1.888], [-1.259, 5.341, -1.888], [-2.518, 2.67, -1.888], [-1.259, 1.78, -1.888], [-2.518, -0.89, -1.888], [-5.036, 0.0, -0.629], [-6.294, -2.67, -0.629], [-5.036, 3.561, -0.629], [-6.294, 0.89, -0.629], [-2.518, 0.0, -0.629], [-3.777, 4.451, -0.629], [-2.518, 3.561, -0.629], [-3.777, 0.89, -0.629], [0.0, 0.0, -0.629], [-1.259, 4.451, -0.629], [0.0, 3.561, -0.629], [-1.259, 0.89, -0.629], [-3.777, 1.78, 0.629], [-5.036, -0.89, 0.629], [-3.777, -1.78, 0.629], [-5.036, 2.67, 0.629], [-1.259, 1.78, 0.629], [-2.518, -0.89, 0.629], [-1.259, 5.341, 0.629], [-2.518, 2.67, 0.629], [-6.294, -1.78, 0.629], [-7.553, 2.67, 0.629], [-6.294, 1.78, 0.629], [-7.553, -0.89, 0.629], [-2.518, 3.561, 1.888], [-3.777, 0.89, 1.888], [-2.518, 0.0, 1.888], [-3.777, 4.451, 1.888], [0.0, 3.561, 1.888], [-1.259, 0.89, 1.888], [0.0, 0.0, 1.888], [-1.259, 4.451, 1.888], [-5.036, 0.0, 1.888], [-6.294, -2.67, 1.888], [-5.036, 3.561, 1.888], [-6.294, 0.89, 1.888], [-1.259, 5.341, 3.147], [-2.518, 2.67, 3.147], [-1.259, 1.78, 3.147], [-2.518, -0.89, 3.147], [-6.294, 1.78, 3.147], [-7.553, -0.89, 3.147], [-6.294, -1.78, 3.147], [-7.553, 2.67, 3.147], [-3.777, 1.78, 3.147], [-5.036, -0.89, 3.147], [-3.777, -1.78, 3.147], [-5.036, 2.67, 3.147], [-7.555, 0.002, 4.407], [-1.258, 0.887, 4.406], [-5.035, 0.0, 4.404], [-2.517, 3.563, 4.405], [-3.778, 0.887, 4.405], [-7.554, -3.562, 4.405], [-5.034, 3.56, 4.403], [-6.294, 0.888, 4.404], [-6.294, -2.675, 4.407], [-1.259, 4.451, 4.405], [-2.518, 0.0, 4.406], [-3.778, 4.449, 4.404], [-1.257, 1.78, 5.662], [-6.295, 1.78, 5.663], [-0.001, 6.23, 5.66], [-2.518, 2.669, 5.662], [-7.552, -0.891, 5.662], [-6.295, -1.78, 5.663], [-3.776, 1.779, 5.662], [-5.034, 2.67, 5.66], [-2.518, -0.891, 5.663], [-3.777, -1.781, 5.662], [-1.258, 5.341, 5.661], [-5.036, -0.89, 5.661], [-7.552, -3.563, 6.917], [-6.293, 0.89, 6.92], [-2.518, 3.56, 6.919], [-1.26, 0.889, 6.92], [-3.776, 4.452, 6.921], [-1.258, 4.451, 6.919], [-5.034, -0.002, 6.919], [-2.519, -0.003, 6.92], [-5.036, 3.561, 6.919], [-7.552, -0.002, 6.92], [-6.294, -2.67, 6.919], [-3.775, 0.889, 6.918], [-3.776, -1.78, 8.18], [-1.259, 1.783, 8.178], [-2.517, -0.895, 8.177], [-6.293, 1.782, 8.178], [-7.552, -0.895, 8.179], [-2.516, 2.668, 8.177], [-1.258, 5.343, 8.178], [-7.552, 2.668, 8.177], [-6.294, -1.779, 8.178], [-5.035, -0.897, 8.175], [-5.035, 2.667, 8.175], [-3.776, 1.785, 8.173], [-3.775, 4.432, 9.406], [-2.516, 0.018, 9.404], [-6.295, 0.871, 9.404], [-6.29, -2.691, 9.404], [-2.518, 3.578, 9.404], [-5.032, 3.579, 9.401], [-5.034, 0.018, 9.403], [-7.555, 0.019, 9.406], [-1.26, 4.43, 9.407], [0.002, 0.019, 9.403], [-1.257, 0.871, 9.405], [-3.775, 0.874, 9.403], [-6.285, 1.468, 10.317], [-3.778, 5.026, 10.321], [-2.522, -0.582, 10.316], [-2.517, 2.968, 10.307], [-6.288, -2.089, 10.314], [-1.253, 5.026, 10.322], [-5.03, -0.586, 10.312], [-7.556, -0.583, 10.316], [-7.557, 2.972, 10.309], [-5.032, 2.971, 10.307], [-3.775, 1.478, 10.312], [-1.256, 1.473, 10.315], [-0.371, 0.547, 14.649], [-4.687, 3.602, 14.646], [-3.608, 1.056, 14.647], [-2.53, 5.634, 14.646], [-1.45, 3.092, 14.651], [-6.846, 1.565, 14.646], [-5.766, -0.98, 14.647], [-3.055, 3.344, 16.884], [-0.897, 5.379, 16.883], [-7.371, -0.726, 16.884], [-1.977, 0.801, 16.884], [-4.134, -1.234, 16.882], [-6.292, 3.853, 16.884], [-5.213, 1.31, 16.882], [-3.587, 1.05, 19.242], [-4.666, 3.593, 19.242], [-6.824, 1.558, 19.242], [-1.429, 3.084, 19.242], [-5.745, -0.985, 19.242], [-0.35, 0.541, 19.242], [-2.508, 5.628, 19.241], [-5.204, 1.301, 21.613], [-6.283, 3.844, 21.613], [-0.888, 5.37, 21.613], [-3.046, 3.336, 21.613], [-7.362, -0.733, 21.613], [-1.966, 0.792, 21.614], [-4.124, -1.242, 21.613]]}, "structure_relaxed_in_r2scan": {"lattice_angstrom": [[0.0, 7.121, 0.0], [-7.553, -3.561, 0.0], [-1.363, 0.316, 39.377]], "species": ["Nb", "Nb", "Nb", "Nb", "Nb", "Nb", "Nb", "Nb", "Nb", "Nb", "Nb", "Nb", "Nb", "Nb", "H", "H", "H", "H", "H", "H", "H", "H", "H", "H", "H", "H", "C", "C", "C", "C", "C", "C", "C", "C", "C", "C", "C", "C", "C", "C", "C", "C", "C", "C", "C", "C", "C", "C", "C", "C", "C", "C", "C", "C", "C", "C", "C", "C", "C", "C", "C", "C", "C", "C", "C", "C", "C", "C", "C", "C", "C", "C", "C", "C", "C", "C", "C", "C", "C", "C", "C", "C", "C", "C", "C", "C", "C", "C", "C", "C", "C", "C", "C", "C", "C", "C", "C", "C", "C", "C", "C", "C", "C", "C", "C", "C", "C", "C", "C", "C", "C", "C", "C", "C", "C", "C", "C", "C", "C", "C", "C", "C", "C", "C", "C", "C", "C", "C", "C", "C", "C", "C", "C", "C", "C", "C", "C", "C", "C", "C", "C", "C", "C", "C", "C", "C", "C", "C", "C", "C", "C", "C", "C", "C", "C", "C", "C", "C", "C", "C", "C", "C", "C", "C", "C", "C", "C", "C", "C", "C", "C", "C", "C", "C", "C", "C", "C", "C", "C", "C", "C", "C", "C", "C", "C", "C", "C", "C", "C", "C", "C", "C", "C", "C", "C", "C", "C", "C", "C", "C", "C", "C", "C", "C", "C", "C", "C", "C", "C", "C", "C", "C", "C", "C", "C", "C", "C", "C", "H", "H", "H", "H", "H", "H", "H", "H", "H", "H", "H", "H", "Nb", "Nb", "Nb", "Nb", "Nb", "Nb", "Nb", "Nb", "Nb", "Nb", "Nb", "Nb", "Nb", "Nb", "Nb", "Nb", "Nb", "Nb", "Nb", "Nb", "Nb", "Nb", "Nb", "Nb", "Nb", "Nb", "Nb", "Nb"], "cartesian_positions_angstrom": [[-3.309, 3.27, -15.771], [-2.23, 0.727, -15.771], [-6.546, 3.779, -15.771], [-5.467, 1.235, -15.77], [-4.388, -1.308, -15.771], [-1.151, 5.304, -15.771], [-0.072, 2.762, -15.771], [-4.928, 3.527, -13.519], [-0.612, 0.472, -13.522], [-3.849, 0.978, -13.519], [-7.084, 1.487, -13.518], [-1.693, 3.018, -13.519], [-2.769, 5.557, -13.518], [-6.007, -1.052, -13.517], [-7.555, 3.241, -10.34], [-3.778, 4.774, -10.338], [-2.515, -0.321, -10.34], [-1.26, 1.209, -10.341], [-5.035, -0.32, -10.338], [-6.298, -2.349, -10.34], [-3.775, 1.21, -10.341], [-5.038, 3.238, -10.339], [-6.296, 1.21, -10.339], [-7.556, -0.32, -10.34], [-2.518, 3.24, -10.34], [-1.256, 4.769, -10.34], [-7.556, 2.653, -9.417], [-2.517, -0.909, -9.417], [-3.777, -1.76, -9.414], [-6.298, 1.799, -9.417], [-6.297, -1.761, -9.416], [-5.037, 2.649, -9.416], [-1.259, 1.798, -9.418], [-5.037, -0.909, -9.415], [-3.776, 1.799, -9.418], [-7.555, -0.907, -9.417], [-2.517, 2.652, -9.417], [-1.259, 5.357, -9.418], [-3.779, 4.448, -8.186], [-5.036, 3.563, -8.187], [-6.295, -2.673, -8.186], [-7.553, 3.564, -8.187], [-2.518, 0.003, -8.188], [-6.294, 0.888, -8.186], [-2.52, 3.564, -8.187], [-3.777, 0.887, -8.187], [-5.035, 0.003, -8.186], [-7.553, 0.004, -8.187], [-1.259, 0.887, -8.188], [-1.26, 4.447, -8.187], [-3.776, -1.78, -6.924], [-5.036, 2.67, -6.925], [-6.295, -1.78, -6.925], [-1.259, 1.78, -6.926], [-6.295, 1.779, -6.925], [-7.554, 2.671, -6.926], [-2.518, 2.671, -6.925], [-1.259, 5.34, -6.926], [-2.518, -0.889, -6.925], [-3.776, 1.78, -6.925], [-5.036, -0.89, -6.925], [-7.554, -0.888, -6.926], [-3.777, 4.45, -5.666], [-6.295, -2.67, -5.667], [-5.036, 3.56, -5.666], [-1.259, 0.89, -5.667], [-6.295, 0.89, -5.666], [-7.553, 0.0, -5.666], [-5.035, -0.0, -5.665], [-1.259, 4.452, -5.666], [-2.518, 0.001, -5.667], [-7.553, -3.56, -5.667], [-3.778, 0.89, -5.666], [-2.517, 3.56, -5.666], [-2.518, 2.67, -4.407], [-1.258, 1.78, -4.407], [-5.036, 2.67, -4.407], [-5.036, -0.89, -4.406], [-6.295, 1.78, -4.407], [-7.554, -0.89, -4.407], [-6.294, -1.78, -4.407], [-3.776, -1.781, -4.407], [-7.554, 2.671, -4.407], [-2.519, -0.89, -4.408], [-1.259, 5.341, -4.406], [-3.776, 1.78, -4.407], [0.0, 0.0, -3.147], [-1.259, 4.451, -3.147], [0.0, 3.561, -3.147], [-1.259, 0.89, -3.147], [-5.036, 3.561, -3.147], [-6.294, 0.89, -3.147], [-5.036, 0.0, -3.147], [-6.294, -2.67, -3.147], [-2.518, 3.561, -3.147], [-3.777, 0.89, -3.147], [-2.518, 0.0, -3.147], [-3.777, 4.451, -3.147], [-6.294, -1.78, -1.888], [0.0, 6.231, -1.888], [-6.294, 1.78, -1.888], [0.0, 2.67, -1.888], [-3.777, -1.78, -1.888], [-5.036, 2.67, -1.888], [-3.777, 1.78, -1.888], [-5.036, -0.89, -1.888], [-1.259, 5.341, -1.888], [-2.518, 2.67, -1.888], [-1.259, 1.78, -1.888], [-2.518, -0.89, -1.888], [-5.036, 0.0, -0.629], [-6.294, -2.67, -0.629], [-5.036, 3.561, -0.629], [-6.294, 0.89, -0.629], [-2.518, 0.0, -0.629], [-3.777, 4.451, -0.629], [-2.518, 3.561, -0.629], [-3.777, 0.89, -0.629], [0.0, 0.0, -0.629], [-1.259, 4.451, -0.629], [0.0, 3.561, -0.629], [-1.259, 0.89, -0.629], [-3.777, 1.78, 0.629], [-5.036, -0.89, 0.629], [-3.777, -1.78, 0.629], [-5.036, 2.67, 0.629], [-1.259, 1.78, 0.629], [-2.518, -0.89, 0.629], [-1.259, 5.341, 0.629], [-2.518, 2.67, 0.629], [-6.294, -1.78, 0.629], [-7.553, 2.67, 0.629], [-6.294, 1.78, 0.629], [-7.553, -0.89, 0.629], [-2.518, 3.561, 1.888], [-3.777, 0.89, 1.888], [-2.518, 0.0, 1.888], [-3.777, 4.451, 1.888], [0.0, 3.561, 1.888], [-1.259, 0.89, 1.888], [0.0, 0.0, 1.888], [-1.259, 4.451, 1.888], [-5.036, 0.0, 1.888], [-6.294, -2.67, 1.888], [-5.036, 3.561, 1.888], [-6.294, 0.89, 1.888], [-1.259, 5.341, 3.147], [-2.518, 2.67, 3.147], [-1.259, 1.78, 3.147], [-2.518, -0.89, 3.147], [-6.294, 1.78, 3.147], [-7.553, -0.89, 3.147], [-6.294, -1.78, 3.147], [-7.553, 2.67, 3.147], [-3.777, 1.78, 3.147], [-5.036, -0.89, 3.147], [-3.777, -1.78, 3.147], [-5.036, 2.67, 3.147], [-7.553, -0.0, 4.408], [-1.259, 0.891, 4.408], [-5.034, -0.0, 4.408], [-2.517, 3.561, 4.408], [-3.777, 0.891, 4.408], [-7.553, -3.561, 4.408], [-5.034, 3.56, 4.408], [-6.294, 0.891, 4.408], [-6.295, -2.67, 4.409], [-1.259, 4.452, 4.408], [-2.517, -0.0, 4.408], [-3.778, 4.452, 4.407], [-1.258, 1.78, 5.667], [-6.294, 1.78, 5.668], [-0.001, 6.232, 5.668], [-2.518, 2.671, 5.668], [-7.554, -0.89, 5.668], [-6.294, -1.78, 5.668], [-3.776, 1.781, 5.668], [-5.036, 2.671, 5.668], [-2.518, -0.889, 5.669], [-3.776, -1.78, 5.667], [-1.258, 5.342, 5.668], [-5.036, -0.89, 5.668], [-7.551, -3.561, 6.927], [-6.294, 0.892, 6.926], [-2.516, 3.561, 6.928], [-1.259, 0.89, 6.926], [-3.776, 4.452, 6.928], [-1.259, 4.452, 6.927], [-5.035, -0.0, 6.927], [-2.517, -0.001, 6.928], [-5.035, 3.561, 6.928], [-7.552, -0.001, 6.927], [-6.294, -2.669, 6.927], [-3.776, 0.891, 6.927], [-3.775, -1.777, 8.191], [-1.258, 1.783, 8.188], [-2.517, -0.891, 8.189], [-6.292, 1.782, 8.189], [-7.552, -0.892, 8.188], [-2.516, 2.668, 8.189], [-1.257, 5.345, 8.189], [-7.551, 2.667, 8.188], [-6.293, -1.777, 8.188], [-5.035, -0.892, 8.189], [-5.034, 2.669, 8.188], [-3.775, 1.784, 8.188], [-3.775, 4.433, 9.423], [-2.516, 0.019, 9.42], [-6.293, 0.874, 9.423], [-6.292, -2.689, 9.419], [-2.516, 3.579, 9.421], [-5.033, 3.579, 9.42], [-5.033, 0.02, 9.421], [-7.552, 0.018, 9.422], [-1.258, 4.434, 9.422], [0.002, 0.019, 9.418], [-1.257, 0.873, 9.419], [-3.775, 0.873, 9.42], [-6.291, 1.464, 10.342], [-3.776, 5.021, 10.344], [-2.516, -0.568, 10.341], [-2.514, 2.988, 10.34], [-6.29, -2.095, 10.336], [-1.257, 5.025, 10.341], [-5.034, -0.571, 10.339], [-7.553, -0.571, 10.34], [-7.553, 2.984, 10.334], [-5.034, 2.988, 10.339], [-3.775, 1.465, 10.337], [-1.254, 1.47, 10.334], [-0.353, 0.532, 14.324], [-4.668, 3.585, 14.314], [-3.59, 1.041, 14.316], [-2.512, 5.618, 14.313], [-1.431, 3.08, 14.323], [-6.825, 1.552, 14.316], [-5.745, -0.99, 14.318], [-3.054, 3.332, 16.574], [-0.896, 5.366, 16.575], [-7.37, -0.736, 16.576], [-1.975, 0.788, 16.575], [-4.133, -1.246, 16.573], [-6.291, 3.841, 16.575], [-5.212, 1.297, 16.573], [-3.595, 1.045, 18.908], [-4.675, 3.588, 18.908], [-6.832, 1.554, 18.909], [-1.437, 3.08, 18.909], [-5.754, -0.99, 18.908], [-0.359, 0.536, 18.91], [-2.516, 5.622, 18.908], [-5.213, 1.298, 21.269], [-6.292, 3.842, 21.27], [-0.897, 5.367, 21.27], [-3.055, 3.333, 21.269], [-7.371, -0.736, 21.269], [-1.976, 0.79, 21.269], [-4.134, -1.245, 21.269]]}}, {"contact_face": "(110)", "contact_strains_percent": [6.7, -6.6], "area_angstrom2": 53.8, "formula": "C168H24Nb42", "electron_barrier_eV": 4.89, "hole_barrier_eV": 0.41, "interface_energy_J_per_m2": 1.31, "rough_electron_barriers_at_the_semiconductors_upper_and_lower_faces_from_the_field_in_its_middle_eV": [4.77, 5.01], "k_mesh": [4, 4, 1], "largest_force_eV_per_angstrom": 0.276, "relaxation_settled": true, "thickest_mixed_layer_angstrom": 0.0, "contact_atoms": 42, "contact_atoms_over_3.6_angstrom_from_the_semiconductors": 42, "structure_from_the_learned_potential": {"lattice_angstrom": [[2.518, 7.121, 0.0], [-7.553, 0.0, 0.0], [-3.075, -1.415, 37.502]], "species": ["Nb", "Nb", "Nb", "Nb", "Nb", "Nb", "Nb", "Nb", "Nb", "Nb", "Nb", "Nb", "Nb", "Nb", "H", "H", "H", "H", "H", "H", "H", "H", "H", "H", "H", "H", "C", "C", "C", "C", "C", "C", "C", "C", "C", "C", "C", "C", "C", "C", "C", "C", "C", "C", "C", "C", "C", "C", "C", "C", "C", "C", "C", "C", "C", "C", "C", "C", "C", "C", "C", "C", "C", "C", "C", "C", "C", "C", "C", "C", "C", "C", "C", "C", "C", "C", "C", "C", "C", "C", "C", "C", "C", "C", "C", "C", "C", "C", "C", "C", "C", "C", "C", "C", "C", "C", "C", "C", "C", "C", "C", "C", "C", "C", "C", "C", "C", "C", "C", "C", "C", "C", "C", "C", "C", "C", "C", "C", "C", "C", "C", "C", "C", "C", "C", "C", "C", "C", "C", "C", "C", "C", "C", "C", "C", "C", "C", "C", "C", "C", "C", "C", "C", "C", "C", "C", "C", "C", "C", "C", "C", "C", "C", "C", "C", "C", "C", "C", "C", "C", "C", "C", "C", "C", "C", "C", "C", "C", "C", "C", "C", "C", "C", "C", "C", "C", "C", "C", "C", "C", "C", "C", "C", "C", "C", "C", "C", "C", "C", "C", "C", "C", "C", "C", "H", "H", "H", "H", "H", "H", "H", "H", "H", "H", "H", "H", "Nb", "Nb", "Nb", "Nb", "Nb", "Nb", "Nb", "Nb", "Nb", "Nb", "Nb", "Nb", "Nb", "Nb", "Nb", "Nb", "Nb", "Nb", "Nb", "Nb", "Nb", "Nb", "Nb", "Nb", "Nb", "Nb", "Nb", "Nb"], "cartesian_positions_angstrom": [[-1.842, 7.028, -13.522], [-4.36, 6.01, -13.521], [-1.842, 3.976, -13.523], [-4.36, 2.958, -13.521], [0.677, 1.942, -13.521], [0.677, 4.994, -13.521], [-1.841, 0.924, -13.523], [-5.613, 0.915, -11.289], [-3.096, 4.981, -11.289], [-0.579, 2.952, -11.29], [1.938, 7.019, -11.29], [1.939, 3.966, -11.288], [-0.579, 6.004, -11.287], [-3.096, 1.929, -11.287], [-3.776, 4.773, -7.81], [-6.3, 1.21, -7.809], [-5.031, 6.816, -7.808], [-3.781, 1.214, -7.817], [0.0, 3.253, -7.815], [-2.518, 6.812, -7.811], [1.258, 4.774, -7.809], [-5.033, 3.252, -7.81], [-2.521, 3.244, -7.818], [-1.252, 4.773, -7.814], [-0.001, 6.817, -7.816], [-1.26, 1.212, -7.81], [-5.037, 6.216, -6.893], [-2.516, 6.215, -6.895], [-3.778, 5.366, -6.891], [-6.296, 1.803, -6.891], [-5.037, 2.655, -6.895], [-0.003, 2.653, -6.9], [1.256, 5.365, -6.89], [-1.254, 5.364, -6.895], [-1.263, 1.804, -6.893], [-3.78, 1.803, -6.896], [-2.522, 2.655, -6.897], [0.001, 6.221, -6.899], [-6.293, 0.886, -5.664], [-3.778, 4.447, -5.665], [0.0, 0.007, -5.664], [-5.035, 0.003, -5.661], [-2.52, 0.007, -5.665], [1.257, 4.449, -5.665], [-5.038, 3.564, -5.662], [-0.003, 3.566, -5.669], [-1.26, 4.452, -5.664], [-2.517, 3.564, -5.664], [-1.259, 0.887, -5.667], [-3.778, 0.889, -5.667], [-2.519, 6.23, -4.4], [1.258, 5.34, -4.404], [-0.001, 2.673, -4.407], [0.002, 6.234, -4.404], [-6.298, 1.779, -4.404], [-3.777, 1.781, -4.403], [-1.257, 5.344, -4.402], [-3.777, 5.341, -4.403], [-2.516, 2.67, -4.402], [-5.039, 2.668, -4.402], [-5.036, 6.23, -4.405], [-1.257, 1.78, -4.404], [-2.518, 0.0, -3.147], [-1.259, 4.451, -3.147], [-2.518, 3.561, -3.147], [-3.777, 0.89, -3.147], [-7.553, 0.0, -3.147], [1.259, 4.451, -3.147], [0.0, 3.561, -3.147], [-1.259, 0.89, -3.147], [-5.036, 0.0, -3.147], [-3.777, 4.451, -3.147], [-5.036, 3.561, -3.147], [-6.294, 0.89, -3.147], [-1.259, 1.78, -1.888], [0.0, 6.231, -1.888], [-1.259, 5.341, -1.888], [-2.518, 2.67, -1.888], [-6.294, 1.78, -1.888], [-5.036, 6.231, -1.888], [1.259, 5.341, -1.888], [0.0, 2.67, -1.888], [-3.777, 1.78, -1.888], [-2.518, 6.231, -1.888], [-3.777, 5.341, -1.888], [-5.036, 2.67, -1.888], [0.0, 3.561, -0.629], [-1.259, 0.89, -0.629], [-2.518, 0.0, -0.629], [-1.259, 4.451, -0.629], [-5.036, 3.561, -0.629], [-6.294, 0.89, -0.629], [0.0, 0.0, -0.629], [1.259, 4.451, -0.629], [-2.518, 3.561, -0.629], [-3.777, 0.89, -0.629], [-5.036, 0.0, -0.629], [-3.777, 4.451, -0.629], [1.259, 5.341, 0.629], [0.0, 2.67, 0.629], [-1.259, 1.78, 0.629], [0.0, 6.231, 0.629], [-3.777, 5.341, 0.629], [-5.036, 2.67, 0.629], [-6.294, 1.78, 0.629], [-5.036, 6.231, 0.629], [-1.259, 5.341, 0.629], [-2.518, 2.67, 0.629], [-3.777, 1.78, 0.629], [-2.518, 6.231, 0.629], [-7.553, 0.0, 1.888], [1.259, 4.451, 1.888], [0.0, 3.561, 1.888], [-1.259, 0.89, 1.888], [-5.036, 0.0, 1.888], [-3.777, 4.451, 1.888], [-5.036, 3.561, 1.888], [-6.294, 0.89, 1.888], [-2.518, 0.0, 1.888], [-1.259, 4.451, 1.888], [-2.518, 3.561, 1.888], [-3.777, 0.89, 1.888], [-6.294, 1.78, 3.147], [-5.036, 6.231, 3.147], [1.259, 5.341, 3.147], [0.0, 2.67, 3.147], [-3.777, 1.78, 3.147], [-2.518, 6.231, 3.147], [-3.777, 5.341, 3.147], [-5.036, 2.67, 3.147], [-1.259, 1.78, 3.147], [0.0, 6.231, 3.147], [-1.259, 5.341, 3.147], [-2.518, 2.67, 3.147], [-2.514, 0.001, 4.405], [-5.039, 0.003, 4.402], [-1.254, 0.889, 4.406], [-3.776, 0.887, 4.403], [-6.296, 0.892, 4.4], [0.004, -0.001, 4.402], [-2.52, 3.563, 4.401], [-3.778, 4.451, 4.402], [1.255, 4.452, 4.406], [-1.264, 4.454, 4.406], [-5.038, 3.566, 4.4], [-0.006, 3.564, 4.405], [0.002, 6.234, 5.665], [-2.516, 6.231, 5.662], [-3.775, 5.342, 5.658], [-1.262, 1.786, 5.662], [-6.297, 1.781, 5.657], [-3.775, 1.78, 5.662], [-5.033, 6.232, 5.66], [1.261, 5.344, 5.666], [-5.036, 2.668, 5.655], [-2.52, 2.674, 5.659], [-1.256, 5.347, 5.661], [-0.001, 2.671, 5.663], [-3.774, 4.452, 6.918], [-5.031, 0.001, 6.92], [-6.291, 0.893, 6.92], [-5.035, 7.125, 6.918], [-5.033, 3.559, 6.918], [-1.26, 0.893, 6.917], [-1.258, 4.454, 6.914], [-3.774, 0.89, 6.921], [1.259, 4.454, 6.924], [0.002, 7.125, 6.922], [-2.516, 3.565, 6.915], [-0.001, 3.563, 6.921], [-2.517, 2.673, 8.174], [-1.252, 5.344, 8.174], [-2.512, 6.226, 8.173], [-3.774, 1.783, 8.181], [-1.26, 1.779, 8.181], [-5.035, 2.667, 8.177], [-5.033, 6.23, 8.174], [-0.002, 2.668, 8.175], [-3.775, 5.347, 8.173], [-6.297, 1.791, 8.176], [0.002, 6.228, 8.175], [1.261, 5.347, 8.18], [-5.038, 0.017, 9.402], [-3.774, 0.864, 9.405], [-2.512, 3.583, 9.402], [-1.261, 0.868, 9.411], [-0.002, 0.018, 9.401], [0.004, 3.578, 9.406], [-1.252, 4.435, 9.403], [-6.296, 0.871, 9.396], [-5.033, 3.584, 9.402], [1.262, 4.436, 9.406], [-2.514, 0.015, 9.403], [-3.773, 4.435, 9.401], [-2.523, 2.976, 10.308], [-6.284, 1.481, 10.3], [-5.035, 6.538, 10.311], [-1.263, 1.462, 10.327], [-2.52, 6.549, 10.32], [-3.766, 1.462, 10.318], [-1.249, 5.038, 10.315], [-5.034, 2.988, 10.316], [-0.002, 2.986, 10.323], [-3.776, 5.039, 10.31], [0.004, 6.525, 10.306], [1.267, 5.028, 10.322], [0.129, 1.545, 14.649], [-2.39, 3.577, 14.655], [-2.392, 6.631, 14.654], [0.133, 4.598, 14.653], [-2.387, 0.526, 14.654], [-4.911, 2.561, 14.648], [-4.911, 5.612, 14.647], [1.386, 6.634, 16.886], [-6.167, 3.582, 16.886], [-1.132, 2.565, 16.887], [-6.167, 0.53, 16.885], [-3.65, 4.598, 16.886], [-3.65, 1.547, 16.887], [-1.132, 5.617, 16.888], [-2.394, 6.634, 19.242], [-4.912, 2.564, 19.241], [0.124, 1.547, 19.24], [-2.394, 0.53, 19.242], [-4.911, 5.616, 19.24], [0.124, 4.599, 19.241], [-2.394, 3.581, 19.243], [-6.175, 0.529, 21.617], [-6.175, 3.581, 21.616], [-1.139, 2.563, 21.617], [-3.657, 1.546, 21.617], [1.378, 6.633, 21.616], [-1.139, 5.615, 21.617], [-3.657, 4.598, 21.617]]}, "structure_relaxed_in_r2scan": {"lattice_angstrom": [[2.518, 7.121, 0.0], [-7.553, 0.0, 0.0], [-3.09, -1.414, 37.333]], "species": ["Nb", "Nb", "Nb", "Nb", "Nb", "Nb", "Nb", "Nb", "Nb", "Nb", "Nb", "Nb", "Nb", "Nb", "H", "H", "H", "H", "H", "H", "H", "H", "H", "H", "H", "H", "C", "C", "C", "C", "C", "C", "C", "C", "C", "C", "C", "C", "C", "C", "C", "C", "C", "C", "C", "C", "C", "C", "C", "C", "C", "C", "C", "C", "C", "C", "C", "C", "C", "C", "C", "C", "C", "C", "C", "C", "C", "C", "C", "C", "C", "C", "C", "C", "C", "C", "C", "C", "C", "C", "C", "C", "C", "C", "C", "C", "C", "C", "C", "C", "C", "C", "C", "C", "C", "C", "C", "C", "C", "C", "C", "C", "C", "C", "C", "C", "C", "C", "C", "C", "C", "C", "C", "C", "C", "C", "C", "C", "C", "C", "C", "C", "C", "C", "C", "C", "C", "C", "C", "C", "C", "C", "C", "C", "C", "C", "C", "C", "C", "C", "C", "C", "C", "C", "C", "C", "C", "C", "C", "C", "C", "C", "C", "C", "C", "C", "C", "C", "C", "C", "C", "C", "C", "C", "C", "C", "C", "C", "C", "C", "C", "C", "C", "C", "C", "C", "C", "C", "C", "C", "C", "C", "C", "C", "C", "C", "C", "C", "C", "C", "C", "C", "C", "C", "H", "H", "H", "H", "H", "H", "H", "H", "H", "H", "H", "H", "Nb", "Nb", "Nb", "Nb", "Nb", "Nb", "Nb", "Nb", "Nb", "Nb", "Nb", "Nb", "Nb", "Nb", "Nb", "Nb", "Nb", "Nb", "Nb", "Nb", "Nb", "Nb", "Nb", "Nb", "Nb", "Nb", "Nb", "Nb"], "cartesian_positions_angstrom": [[-1.833, 7.025, -13.451], [-4.351, 6.007, -13.453], [-1.833, 3.973, -13.452], [-4.351, 2.954, -13.452], [0.684, 1.938, -13.453], [0.684, 4.99, -13.452], [-1.833, 0.921, -13.452], [-5.608, 0.919, -11.226], [-3.092, 4.983, -11.228], [-0.572, 2.953, -11.228], [1.944, 7.016, -11.228], [1.944, 3.966, -11.225], [-0.572, 6.005, -11.222], [-3.092, 1.929, -11.224], [-3.778, 4.772, -7.818], [-6.296, 1.211, -7.817], [-5.03, 6.812, -7.82], [-3.774, 1.21, -7.817], [-0.004, 3.246, -7.819], [-2.517, 6.81, -7.819], [1.26, 4.776, -7.813], [-5.033, 3.249, -7.816], [-2.515, 3.253, -7.825], [-1.258, 4.772, -7.821], [-0.001, 6.812, -7.818], [-1.262, 1.212, -7.82], [-5.035, 6.218, -6.901], [-2.516, 6.218, -6.9], [-3.776, 5.364, -6.899], [-6.295, 1.803, -6.898], [-5.034, 2.655, -6.897], [-0.003, 2.654, -6.899], [1.258, 5.365, -6.892], [-1.257, 5.362, -6.9], [-1.262, 1.802, -6.901], [-3.775, 1.802, -6.897], [-2.519, 2.66, -6.905], [-0.0, 6.219, -6.898], [-6.295, 0.887, -5.67], [-3.776, 4.448, -5.67], [0.0, 0.003, -5.667], [-5.036, 0.004, -5.666], [-2.516, 0.007, -5.667], [1.258, 4.448, -5.666], [-5.036, 3.567, -5.666], [-0.002, 3.569, -5.67], [-1.261, 4.452, -5.669], [-2.516, 3.565, -5.67], [-1.256, 0.889, -5.671], [-3.777, 0.886, -5.67], [-2.517, 6.232, -4.405], [1.257, 5.342, -4.405], [-0.001, 2.674, -4.409], [-0.001, 6.234, -4.406], [-6.296, 1.78, -4.408], [-3.776, 1.78, -4.407], [-1.258, 5.341, -4.405], [-3.775, 5.341, -4.407], [-2.516, 2.672, -4.407], [-5.036, 2.671, -4.406], [-5.036, 6.23, -4.406], [-1.257, 1.779, -4.407], [-2.518, 0.0, -3.147], [-1.259, 4.451, -3.147], [-2.518, 3.561, -3.147], [-3.777, 0.89, -3.147], [-7.553, 0.0, -3.147], [1.259, 4.451, -3.147], [0.0, 3.561, -3.147], [-1.259, 0.89, -3.147], [-5.036, 0.0, -3.147], [-3.777, 4.451, -3.147], [-5.036, 3.561, -3.147], [-6.294, 0.89, -3.147], [-1.259, 1.78, -1.888], [0.0, 6.231, -1.888], [-1.259, 5.341, -1.888], [-2.518, 2.67, -1.888], [-6.294, 1.78, -1.888], [-5.036, 6.231, -1.888], [1.259, 5.341, -1.888], [0.0, 2.67, -1.888], [-3.777, 1.78, -1.888], [-2.518, 6.231, -1.888], [-3.777, 5.341, -1.888], [-5.036, 2.67, -1.888], [0.0, 3.561, -0.629], [-1.259, 0.89, -0.629], [-2.518, 0.0, -0.629], [-1.259, 4.451, -0.629], [-5.036, 3.561, -0.629], [-6.294, 0.89, -0.629], [0.0, 0.0, -0.629], [1.259, 4.451, -0.629], [-2.518, 3.561, -0.629], [-3.777, 0.89, -0.629], [-5.036, 0.0, -0.629], [-3.777, 4.451, -0.629], [1.259, 5.341, 0.629], [0.0, 2.67, 0.629], [-1.259, 1.78, 0.629], [0.0, 6.231, 0.629], [-3.777, 5.341, 0.629], [-5.036, 2.67, 0.629], [-6.294, 1.78, 0.629], [-5.036, 6.231, 0.629], [-1.259, 5.341, 0.629], [-2.518, 2.67, 0.629], [-3.777, 1.78, 0.629], [-2.518, 6.231, 0.629], [-7.553, 0.0, 1.888], [1.259, 4.451, 1.888], [0.0, 3.561, 1.888], [-1.259, 0.89, 1.888], [-5.036, 0.0, 1.888], [-3.777, 4.451, 1.888], [-5.036, 3.561, 1.888], [-6.294, 0.89, 1.888], [-2.518, 0.0, 1.888], [-1.259, 4.451, 1.888], [-2.518, 3.561, 1.888], [-3.777, 0.89, 1.888], [-6.294, 1.78, 3.147], [-5.036, 6.231, 3.147], [1.259, 5.341, 3.147], [0.0, 2.67, 3.147], [-3.777, 1.78, 3.147], [-2.518, 6.231, 3.147], [-3.777, 5.341, 3.147], [-5.036, 2.67, 3.147], [-1.259, 1.78, 3.147], [0.0, 6.231, 3.147], [-1.259, 5.341, 3.147], [-2.518, 2.67, 3.147], [-2.517, -0.001, 4.408], [-5.037, 0.0, 4.407], [-1.256, 0.888, 4.409], [-3.776, 0.889, 4.408], [-6.295, 0.891, 4.404], [0.004, -0.002, 4.407], [-2.518, 3.558, 4.407], [-3.777, 4.451, 4.406], [1.259, 4.452, 4.408], [-1.261, 4.451, 4.408], [-5.036, 3.56, 4.404], [0.0, 3.56, 4.41], [-0.004, 6.233, 5.668], [-2.518, 6.234, 5.669], [-3.776, 5.339, 5.668], [-1.26, 1.78, 5.668], [-6.293, 1.779, 5.666], [-3.772, 1.78, 5.668], [-5.037, 6.231, 5.668], [1.256, 5.343, 5.669], [-5.034, 2.671, 5.664], [-2.515, 2.673, 5.67], [-1.259, 5.343, 5.664], [-0.001, 2.67, 5.67], [-3.777, 4.452, 6.931], [-5.037, 0.0, 6.929], [-6.297, 0.893, 6.93], [-5.037, 7.119, 6.93], [-5.032, 3.554, 6.928], [-1.261, 0.89, 6.925], [-1.258, 4.452, 6.92], [-3.779, 0.891, 6.928], [1.263, 4.451, 6.928], [-0.002, 7.123, 6.925], [-2.518, 3.563, 6.926], [0.002, 3.56, 6.93], [-2.515, 2.667, 8.187], [-1.259, 5.338, 8.186], [-2.516, 6.227, 8.186], [-3.775, 1.784, 8.188], [-1.256, 1.777, 8.188], [-5.034, 2.666, 8.191], [-5.036, 6.222, 8.187], [0.003, 2.662, 8.185], [-3.775, 5.343, 8.188], [-6.292, 1.785, 8.189], [-0.005, 6.227, 8.181], [1.254, 5.344, 8.19], [-5.039, 0.016, 9.419], [-3.778, 0.868, 9.414], [-2.52, 3.583, 9.414], [-1.258, 0.864, 9.416], [0.003, 0.014, 9.415], [0.002, 3.579, 9.414], [-1.257, 4.431, 9.418], [-6.296, 0.875, 9.417], [-5.035, 3.578, 9.42], [1.262, 4.433, 9.42], [-2.519, 0.02, 9.41], [-3.78, 4.436, 9.42], [-2.528, 2.994, 10.335], [-6.28, 1.477, 10.326], [-5.03, 6.542, 10.335], [-1.265, 1.457, 10.33], [-2.522, 6.544, 10.336], [-3.769, 1.461, 10.331], [-1.254, 5.027, 10.332], [-5.036, 2.982, 10.334], [-0.001, 2.986, 10.332], [-3.787, 5.034, 10.331], [0.0, 6.544, 10.323], [1.263, 5.027, 10.336], [0.118, 1.545, 14.626], [-2.4, 3.578, 14.622], [-2.401, 6.635, 14.62], [0.121, 4.601, 14.637], [-2.399, 0.527, 14.624], [-4.919, 2.56, 14.615], [-4.92, 5.611, 14.62], [1.376, 6.633, 16.853], [-6.177, 3.58, 16.853], [-1.143, 2.564, 16.854], [-6.178, 0.529, 16.85], [-3.659, 4.599, 16.848], [-3.66, 1.548, 16.849], [-1.142, 5.618, 16.853], [-2.402, 6.636, 19.203], [-4.919, 2.566, 19.203], [0.117, 1.548, 19.203], [-2.402, 0.53, 19.203], [-4.919, 5.617, 19.202], [0.116, 4.6, 19.204], [-2.402, 3.584, 19.203], [-6.181, 0.529, 21.525], [-6.18, 3.581, 21.525], [-1.144, 2.564, 21.524], [-3.662, 1.548, 21.525], [1.374, 6.633, 21.524], [-1.144, 5.616, 21.524], [-3.662, 4.599, 21.525]]}}, {"contact_face": "(100)", "contact_strains_percent": [2.3, -3.6], "area_angstrom2": 53.8, "formula": "C180H24Nb40", "electron_barrier_eV": 4.35, "hole_barrier_eV": 0.95, "interface_energy_J_per_m2": 1.53, "k_mesh": [4, 4, 1], "largest_force_eV_per_angstrom": 0.172, "relaxation_settled": true, "thickest_mixed_layer_angstrom": 0.0, "contact_atoms": 40, "contact_atoms_over_3.6_angstrom_from_the_semiconductors": 40, "structure_from_the_learned_potential": {"lattice_angstrom": [[0.0, 7.121, 0.0], [-7.553, 0.0, 0.0], [2.735, 1.682, 35.694]], "species": ["Nb", "Nb", "Nb", "Nb", "Nb", "Nb", "Nb", "Nb", "Nb", "Nb", "H", "H", "H", "H", "H", "H", "H", "H", "H", "H", "H", "H", "C", "C", "C", "C", "C", "C", "C", "C", "C", "C", "C", "C", "C", "C", "C", "C", "C", "C", "C", "C", "C", "C", "C", "C", "C", "C", "C", "C", "C", "C", "C", "C", "C", "C", "C", "C", "C", "C", "C", "C", "C", "C", "C", "C", "C", "C", "C", "C", "C", "C", "C", "C", "C", "C", "C", "C", "C", "C", "C", "C", "C", "C", "C", "C", "C", "C", "C", "C", "C", "C", "C", "C", "C", "C", "C", "C", "C", "C", "C", "C", "C", "C", "C", "C", "C", "C", "C", "C", "C", "C", "C", "C", "C", "C", "C", "C", "C", "C", "C", "C", "C", "C", "C", "C", "C", "C", "C", "C", "C", "C", "C", "C", "C", "C", "C", "C", "C", "C", "C", "C", "C", "C", "C", "C", "C", "C", "C", "C", "C", "C", "C", "C", "C", "C", "C", "C", "C", "C", "C", "C", "C", "C", "C", "C", "C", "C", "C", "C", "C", "C", "C", "C", "C", "C", "C", "C", "C", "C", "C", "C", "C", "C", "C", "C", "C", "C", "C", "C", "C", "C", "C", "C", "C", "C", "C", "C", "C", "C", "C", "C", "H", "H", "H", "H", "H", "H", "H", "H", "H", "H", "H", "H", "Nb", "Nb", "Nb", "Nb", "Nb", "Nb", "Nb", "Nb", "Nb", "Nb", "Nb", "Nb", "Nb", "Nb", "Nb", "Nb", "Nb", "Nb", "Nb", "Nb", "Nb", "Nb", "Nb", "Nb", "Nb", "Nb", "Nb", "Nb", "Nb", "Nb"], "cartesian_positions_angstrom": [[-3.376, 2.824, -12.99], [-1.868, -0.03, -12.994], [-0.347, 4.247, -12.987], [-6.387, 1.406, -12.983], [-4.879, 5.674, -12.983], [-7.154, 6.383, -11.544], [-1.128, 2.097, -11.541], [-2.623, 4.953, -11.523], [-5.613, 3.556, -11.51], [-4.127, 0.697, -11.51], [-6.302, 5.032, -9.089], [-3.786, 5.042, -9.08], [-5.035, 6.543, -9.089], [-6.292, 1.462, -9.074], [-2.506, 6.546, -9.084], [-1.246, 5.032, -9.076], [-5.024, 2.964, -9.074], [-2.521, 2.99, -9.077], [-1.258, 1.471, -9.073], [-0.009, 2.99, -9.075], [-3.76, 1.483, -9.075], [-0.011, 6.531, -9.07], [-6.292, 0.873, -8.15], [-5.038, 3.582, -8.151], [-5.033, 0.016, -8.16], [-3.777, 4.436, -8.155], [-6.3, 4.432, -8.158], [-3.773, 0.868, -8.152], [-2.515, 0.013, -8.154], [-2.518, 3.584, -8.149], [-1.26, 4.434, -8.148], [-0.006, 3.582, -8.143], [-1.257, 0.867, -8.145], [-7.55, 0.022, -8.146], [-5.032, 2.667, -6.92], [-5.036, 6.231, -6.92], [-6.294, 5.343, -6.924], [-3.772, 1.784, -6.922], [0.0, 6.229, -6.921], [-2.522, 6.23, -6.919], [-1.26, 5.344, -6.918], [-6.292, 1.782, -6.916], [-3.78, 5.343, -6.92], [0.003, 2.67, -6.917], [-2.515, 2.671, -6.918], [-1.256, 1.784, -6.919], [-5.035, 3.562, -5.662], [-5.036, 0.003, -5.662], [-3.776, 0.891, -5.661], [-2.516, 0.001, -5.662], [-6.293, 4.451, -5.662], [-1.254, 4.452, -5.656], [0.0, 0.001, -5.662], [-3.775, 4.45, -5.66], [-6.295, 0.892, -5.656], [0.003, 3.561, -5.66], [-1.258, 0.891, -5.658], [-2.514, 3.564, -5.66], [-1.256, 5.344, -4.4], [-5.035, 6.232, -4.406], [-2.516, 6.232, -4.405], [0.003, 6.231, -4.406], [-5.033, 2.672, -4.405], [-6.293, 1.784, -4.401], [-3.775, 1.781, -4.403], [-3.775, 5.343, -4.404], [-1.261, 1.782, -4.404], [-7.555, 2.671, -4.405], [-6.292, 5.342, -4.405], [-2.518, 2.674, -4.403], [0.0, 0.0, -3.147], [-1.259, 4.451, -3.147], [0.0, 3.561, -3.147], [-1.259, 0.89, -3.147], [-5.036, 0.0, -3.147], [-6.294, 4.451, -3.147], [-5.036, 3.561, -3.147], [-6.294, 0.89, -3.147], [-2.518, 0.0, -3.147], [-3.777, 4.451, -3.147], [-2.518, 3.561, -3.147], [-3.777, 0.89, -3.147], [-6.294, 1.78, -1.888], [0.0, 6.231, -1.888], [-6.294, 5.341, -1.888], [0.0, 2.67, -1.888], [-3.777, 1.78, -1.888], [-5.036, 6.231, -1.888], [-3.777, 5.341, -1.888], [-5.036, 2.67, -1.888], [-1.259, 1.78, -1.888], [-2.518, 6.231, -1.888], [-1.259, 5.341, -1.888], [-2.518, 2.67, -1.888], [-5.036, 3.561, -0.629], [-6.294, 0.89, -0.629], [-5.036, 0.0, -0.629], [-6.294, 4.451, -0.629], [-2.518, 3.561, -0.629], [-3.777, 0.89, -0.629], [-2.518, 0.0, -0.629], [-3.777, 4.451, -0.629], [0.0, 3.561, -0.629], [-1.259, 0.89, -0.629], [0.0, 0.0, -0.629], [-1.259, 4.451, -0.629], [-3.777, 5.341, 0.629], [-5.036, 2.67, 0.629], [-3.777, 1.78, 0.629], [-5.036, 6.231, 0.629], [-1.259, 5.341, 0.629], [-2.518, 2.67, 0.629], [-1.259, 1.78, 0.629], [-2.518, 6.231, 0.629], [-6.294, 5.341, 0.629], [-7.553, 2.67, 0.629], [-6.294, 1.78, 0.629], [-7.553, 6.231, 0.629], [-2.518, 0.0, 1.888], [-3.777, 4.451, 1.888], [-2.518, 3.561, 1.888], [-3.777, 0.89, 1.888], [0.0, 0.0, 1.888], [-1.259, 4.451, 1.888], [0.0, 3.561, 1.888], [-1.259, 0.89, 1.888], [-5.036, 0.0, 1.888], [-6.294, 4.451, 1.888], [-5.036, 3.561, 1.888], [-6.294, 0.89, 1.888], [-1.259, 1.78, 3.147], [-2.518, 6.231, 3.147], [-1.259, 5.341, 3.147], [-2.518, 2.67, 3.147], [-6.294, 1.78, 3.147], [-7.553, 6.231, 3.147], [-6.294, 5.341, 3.147], [-7.553, 2.67, 3.147], [-3.777, 1.78, 3.147], [-5.036, 6.231, 3.147], [-3.777, 5.341, 3.147], [-5.036, 2.67, 3.147], [-5.035, 3.561, 4.404], [-3.775, 4.449, 4.402], [-3.776, 0.891, 4.407], [-6.294, 0.889, 4.409], [-6.294, 4.45, 4.404], [-2.517, -0.001, 4.405], [-7.553, 3.561, 4.402], [-7.554, -0.005, 4.408], [-5.034, -0.004, 4.408], [-2.516, 3.561, 4.402], [-1.258, 0.891, 4.407], [-1.258, 4.447, 4.4], [-3.774, 1.787, 5.662], [-3.771, 5.339, 5.66], [-6.296, 1.784, 5.665], [-5.036, 2.674, 5.662], [-5.03, 6.228, 5.666], [-7.552, 6.228, 5.666], [-6.292, 5.341, 5.661], [-7.553, 2.676, 5.661], [-1.257, 1.785, 5.662], [-1.257, 5.338, 5.655], [-2.514, 6.231, 5.662], [-2.514, 2.676, 5.66], [-6.291, 0.887, 6.916], [-7.551, 0.002, 6.917], [-5.032, 0.001, 6.917], [-5.033, 3.56, 6.922], [-3.774, 0.889, 6.912], [-3.774, 4.452, 6.919], [-6.291, 4.454, 6.92], [-1.256, 0.891, 6.916], [-2.514, 0.002, 6.917], [-7.551, 3.561, 6.923], [-2.515, 3.56, 6.92], [-1.257, 4.454, 6.917], [-5.031, 2.662, 8.179], [-7.548, 6.231, 8.176], [-5.034, 6.231, 8.174], [-6.29, 5.348, 8.178], [-6.289, 1.781, 8.176], [-3.773, 1.78, 8.172], [-2.514, 2.661, 8.176], [-3.776, 5.35, 8.177], [-7.549, 2.661, 8.181], [-2.516, 6.232, 8.18], [-1.254, 1.779, 8.18], [-1.256, 5.351, 8.177], [-5.031, 0.023, 9.4], [-6.291, 0.866, 9.401], [-6.29, 4.435, 9.404], [-5.032, 3.581, 9.403], [-7.55, 0.016, 9.41], [-3.774, 0.872, 9.404], [-1.255, 4.43, 9.404], [-2.515, 3.581, 9.402], [-7.548, 3.585, 9.406], [-3.772, 4.434, 9.405], [-2.515, 0.022, 9.412], [-1.255, 0.875, 9.418], [-6.277, 1.48, 10.323], [-1.264, 5.051, 10.323], [-7.549, 6.55, 10.335], [-5.03, 6.543, 10.33], [-2.502, 2.976, 10.327], [-5.038, 2.978, 10.329], [-2.529, 6.527, 10.334], [-3.783, 1.465, 10.33], [-6.287, 5.033, 10.331], [-3.769, 5.035, 10.328], [-7.543, 2.984, 10.335], [-1.25, 1.478, 10.341], [-2.184, 0.204, 12.773], [-0.694, 4.478, 12.774], [-3.687, 3.08, 12.784], [-5.178, 5.93, 12.804], [-6.713, 1.655, 12.806], [-7.467, 6.628, 14.245], [-4.434, 0.941, 14.253], [-1.424, 2.358, 14.244], [-5.953, 3.786, 14.252], [-2.925, 5.207, 14.256], [-2.168, 0.226, 15.951], [-0.663, 4.5, 15.951], [-6.704, 1.652, 15.951], [-5.194, 5.92, 15.95], [-3.681, 3.068, 15.951], [-4.428, 0.937, 17.667], [-2.917, 5.211, 17.668], [-1.407, 2.365, 17.667], [-7.45, 6.638, 17.667], [-5.939, 3.787, 17.667], [-6.687, 1.656, 19.29], [-5.175, 5.926, 19.291], [-3.665, 3.076, 19.291], [-2.154, 0.228, 19.291], [-0.644, 4.503, 19.292], [-1.397, 2.368, 21.009], [-7.437, 6.647, 21.008], [-5.925, 3.797, 21.008], [-4.415, 0.942, 21.006], [-2.902, 5.216, 21.01]]}, "structure_relaxed_in_r2scan": {"lattice_angstrom": [[0.0, 7.121, 0.0], [-7.553, 0.0, 0.0], [2.816, 1.707, 36.3]], "species": ["Nb", "Nb", "Nb", "Nb", "Nb", "Nb", "Nb", "Nb", "Nb", "Nb", "H", "H", "H", "H", "H", "H", "H", "H", "H", "H", "H", "H", "C", "C", "C", "C", "C", "C", "C", "C", "C", "C", "C", "C", "C", "C", "C", "C", "C", "C", "C", "C", "C", "C", "C", "C", "C", "C", "C", "C", "C", "C", "C", "C", "C", "C", "C", "C", "C", "C", "C", "C", "C", "C", "C", "C", "C", "C", "C", "C", "C", "C", "C", "C", "C", "C", "C", "C", "C", "C", "C", "C", "C", "C", "C", "C", "C", "C", "C", "C", "C", "C", "C", "C", "C", "C", "C", "C", "C", "C", "C", "C", "C", "C", "C", "C", "C", "C", "C", "C", "C", "C", "C", "C", "C", "C", "C", "C", "C", "C", "C", "C", "C", "C", "C", "C", "C", "C", "C", "C", "C", "C", "C", "C", "C", "C", "C", "C", "C", "C", "C", "C", "C", "C", "C", "C", "C", "C", "C", "C", "C", "C", "C", "C", "C", "C", "C", "C", "C", "C", "C", "C", "C", "C", "C", "C", "C", "C", "C", "C", "C", "C", "C", "C", "C", "C", "C", "C", "C", "C", "C", "C", "C", "C", "C", "C", "C", "C", "C", "C", "C", "C", "C", "C", "C", "C", "C", "C", "C", "C", "C", "C", "H", "H", "H", "H", "H", "H", "H", "H", "H", "H", "H", "H", "Nb", "Nb", "Nb", "Nb", "Nb", "Nb", "Nb", "Nb", "Nb", "Nb", "Nb", "Nb", "Nb", "Nb", "Nb", "Nb", "Nb", "Nb", "Nb", "Nb", "Nb", "Nb", "Nb", "Nb", "Nb", "Nb", "Nb", "Nb", "Nb", "Nb"], "cartesian_positions_angstrom": [[-3.355, 2.838, -13.402], [-1.843, -0.011, -13.406], [-0.334, 4.262, -13.407], [-6.376, 1.413, -13.404], [-4.865, 5.686, -13.402], [-7.146, 6.388, -11.953], [-1.097, 2.119, -11.955], [-2.604, 4.969, -11.955], [-5.639, 3.542, -11.958], [-4.114, 0.692, -11.96], [-6.295, 5.026, -9.074], [-3.779, 5.023, -9.074], [-5.039, 6.55, -9.074], [-6.296, 1.461, -9.074], [-2.514, 6.553, -9.075], [-1.254, 5.022, -9.075], [-5.034, 2.984, -9.075], [-2.519, 2.988, -9.074], [-1.262, 1.463, -9.076], [0.001, 2.989, -9.076], [-3.771, 1.466, -9.074], [-0.003, 6.548, -9.076], [-6.295, 0.873, -8.152], [-5.036, 3.582, -8.153], [-5.037, 0.02, -8.152], [-3.775, 4.43, -8.151], [-6.296, 4.433, -8.151], [-3.777, 0.871, -8.152], [-2.517, 0.02, -8.151], [-2.516, 3.578, -8.152], [-1.258, 4.431, -8.151], [-0.0, 3.579, -8.152], [-1.259, 0.871, -8.15], [-7.553, 0.021, -8.151], [-5.038, 2.668, -6.925], [-5.033, 6.228, -6.924], [-6.292, 5.346, -6.923], [-3.779, 1.785, -6.924], [0.001, 6.227, -6.925], [-2.518, 6.228, -6.924], [-1.259, 5.346, -6.925], [-6.294, 1.784, -6.924], [-3.776, 5.345, -6.924], [0.0, 2.667, -6.924], [-2.519, 2.666, -6.924], [-1.259, 1.786, -6.923], [-5.036, 3.561, -5.663], [-5.035, 0.0, -5.662], [-3.776, 0.891, -5.662], [-2.517, 0.0, -5.663], [-6.295, 4.452, -5.662], [-1.26, 4.452, -5.663], [0.0, -0.0, -5.663], [-3.776, 4.451, -5.662], [-6.295, 0.891, -5.663], [-0.001, 3.56, -5.663], [-1.258, 0.891, -5.662], [-2.517, 3.558, -5.662], [-1.26, 5.342, -4.405], [-5.035, 6.23, -4.405], [-2.518, 6.231, -4.406], [-0.001, 6.23, -4.406], [-5.035, 2.671, -4.405], [-6.293, 1.781, -4.406], [-3.778, 1.782, -4.405], [-3.776, 5.341, -4.405], [-1.258, 1.781, -4.405], [-7.552, 2.669, -4.405], [-6.295, 5.343, -4.405], [-2.517, 2.668, -4.404], [0.0, 0.0, -3.147], [-1.259, 4.451, -3.147], [0.0, 3.561, -3.147], [-1.259, 0.89, -3.147], [-5.036, 0.0, -3.147], [-6.294, 4.451, -3.147], [-5.036, 3.561, -3.147], [-6.294, 0.89, -3.147], [-2.518, 0.0, -3.147], [-3.777, 4.451, -3.147], [-2.518, 3.561, -3.147], [-3.777, 0.89, -3.147], [-6.294, 1.78, -1.888], [0.0, 6.231, -1.888], [-6.294, 5.341, -1.888], [0.0, 2.67, -1.888], [-3.777, 1.78, -1.888], [-5.036, 6.231, -1.888], [-3.777, 5.341, -1.888], [-5.036, 2.67, -1.888], [-1.259, 1.78, -1.888], [-2.518, 6.231, -1.888], [-1.259, 5.341, -1.888], [-2.518, 2.67, -1.888], [-5.036, 3.561, -0.629], [-6.294, 0.89, -0.629], [-5.036, 0.0, -0.629], [-6.294, 4.451, -0.629], [-2.518, 3.561, -0.629], [-3.777, 0.89, -0.629], [-2.518, 0.0, -0.629], [-3.777, 4.451, -0.629], [0.0, 3.561, -0.629], [-1.259, 0.89, -0.629], [0.0, 0.0, -0.629], [-1.259, 4.451, -0.629], [-3.777, 5.341, 0.629], [-5.036, 2.67, 0.629], [-3.777, 1.78, 0.629], [-5.036, 6.231, 0.629], [-1.259, 5.341, 0.629], [-2.518, 2.67, 0.629], [-1.259, 1.78, 0.629], [-2.518, 6.231, 0.629], [-6.294, 5.341, 0.629], [-7.553, 2.67, 0.629], [-6.294, 1.78, 0.629], [-7.553, 6.231, 0.629], [-2.518, 0.0, 1.888], [-3.777, 4.451, 1.888], [-2.518, 3.561, 1.888], [-3.777, 0.89, 1.888], [0.0, 0.0, 1.888], [-1.259, 4.451, 1.888], [0.0, 3.561, 1.888], [-1.259, 0.89, 1.888], [-5.036, 0.0, 1.888], [-6.294, 4.451, 1.888], [-5.036, 3.561, 1.888], [-6.294, 0.89, 1.888], [-1.259, 1.78, 3.147], [-2.518, 6.231, 3.147], [-1.259, 5.341, 3.147], [-2.518, 2.67, 3.147], [-6.294, 1.78, 3.147], [-7.553, 6.231, 3.147], [-6.294, 5.341, 3.147], [-7.553, 2.67, 3.147], [-3.777, 1.78, 3.147], [-5.036, 6.231, 3.147], [-3.777, 5.341, 3.147], [-5.036, 2.67, 3.147], [-5.037, 3.559, 4.404], [-3.78, 4.45, 4.405], [-3.78, 0.889, 4.404], [-6.291, 0.889, 4.403], [-6.292, 4.451, 4.404], [-2.52, 0.002, 4.406], [-7.55, 3.561, 4.406], [-7.55, 0.002, 4.404], [-5.036, 0.0, 4.403], [-2.52, 3.562, 4.407], [-1.258, 0.889, 4.407], [-1.258, 4.449, 4.407], [-3.78, 1.78, 5.662], [-3.781, 5.342, 5.662], [-6.291, 1.779, 5.659], [-5.036, 2.671, 5.662], [-5.037, 6.233, 5.659], [-7.55, 6.232, 5.662], [-6.293, 5.341, 5.66], [-7.548, 2.668, 5.663], [-1.257, 1.783, 5.665], [-1.258, 5.344, 5.666], [-2.52, 6.23, 5.665], [-2.52, 2.668, 5.664], [-6.293, 0.891, 6.918], [-7.551, -0.001, 6.921], [-5.037, -0.002, 6.918], [-5.036, 3.56, 6.919], [-3.778, 0.89, 6.92], [-3.777, 4.451, 6.919], [-6.293, 4.452, 6.917], [-1.258, 0.89, 6.922], [-2.518, 0.0, 6.923], [-7.551, 3.56, 6.92], [-2.518, 3.56, 6.922], [-1.258, 4.449, 6.922], [-5.035, 2.667, 8.181], [-7.551, 6.227, 8.182], [-5.034, 6.226, 8.181], [-6.293, 5.342, 8.18], [-6.295, 1.784, 8.182], [-3.776, 1.783, 8.182], [-2.518, 2.668, 8.184], [-3.776, 5.342, 8.181], [-7.553, 2.668, 8.183], [-2.517, 6.225, 8.184], [-1.259, 1.785, 8.184], [-1.257, 5.344, 8.184], [-5.034, 0.02, 9.408], [-6.295, 0.868, 9.409], [-6.296, 4.431, 9.409], [-5.035, 3.58, 9.41], [-7.553, 0.015, 9.412], [-3.776, 0.871, 9.409], [-1.259, 4.431, 9.413], [-2.518, 3.58, 9.413], [-7.554, 3.579, 9.413], [-3.776, 4.433, 9.413], [-2.517, 0.019, 9.411], [-1.257, 0.872, 9.412], [-6.292, 1.462, 10.336], [-1.261, 5.029, 10.336], [-7.552, 6.548, 10.334], [-5.032, 6.549, 10.335], [-2.512, 2.986, 10.336], [-5.038, 2.991, 10.336], [-2.522, 6.542, 10.334], [-3.779, 1.46, 10.333], [-6.298, 5.018, 10.336], [-3.772, 5.022, 10.336], [-7.555, 2.986, 10.336], [-1.256, 1.468, 10.333], [-2.218, 0.219, 13.152], [-0.696, 4.489, 13.15], [-3.732, 3.066, 13.149], [-5.233, 5.914, 13.151], [-6.739, 1.647, 13.151], [-7.515, 6.62, 14.594], [-4.494, 0.923, 14.598], [-1.473, 2.347, 14.593], [-6.005, 3.771, 14.601], [-2.983, 5.195, 14.594], [-2.235, 0.207, 16.242], [-0.727, 4.48, 16.244], [-6.769, 1.631, 16.247], [-5.257, 5.904, 16.247], [-3.745, 3.055, 16.246], [-4.449, 0.934, 17.946], [-2.938, 5.207, 17.943], [-1.429, 2.36, 17.942], [-7.472, 6.633, 17.945], [-5.96, 3.784, 17.947], [-6.633, 1.684, 19.547], [-5.122, 5.955, 19.546], [-3.61, 3.106, 19.547], [-2.1, 0.258, 19.55], [-0.59, 4.532, 19.549], [-1.291, 2.412, 21.25], [-7.334, 6.684, 21.247], [-5.822, 3.835, 21.247], [-4.311, 0.987, 21.247], [-2.8, 5.26, 21.249]]}}], "notes_on_the_results": {"notes": ["at hole barriers under 0.59 eV the Fermi level is inside r²SCAN's own valence band, whose holes may hold the barrier up"]}, "run_times": ["structure search with the learned potential PET-MAD, 4 runs (132 to 258 atoms): 944 to 2,382 s each on 16 vCPUs (AMD EPYC).", "r²SCAN relaxation in our DFT code, 3 runs (234 to 258 atoms): 351 to 677 s each on 16 vCPUs (AMD EPYC, Intel Xeon).", "r²SCAN single point in our DFT code, 3 runs (234 to 258 atoms): 551 to 776 s each on 16 vCPUs (AMD EPYC)."]}